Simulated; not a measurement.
{"formula": "Cu2CoSnS4", "space_group": "I-42m", "property": "the optical frequencies, with the atoms that move in each", "method": {"name": "lattice dynamics at Γ, starting from the crystal as relaxed in optB86b-vdW", "program": "VASP 6.6.1", "run_in": "optB86b-vdW", "as_run": ["VASP calculated the vibrations at Γ from displacements in optB86b-vdW, for the relaxed crystal, in its magnetic order and averaged over that order's domains."], "in_general": "The harmonic frequencies at the zone centre of the primitive cell are calculated in the ground state's own method and magnetic order, for a metal or an insulator. They leave out the longitudinal shift, anharmonicity and the rest of the zone, so they can't show that a crystal is stable. Against 15 or more crystals' measurements, r²SCAN's and HSE06's highest frequency was typically 2 or 3% off, more if soft. Our DFT code gives the force constants, or VASP the forces on displaced atoms, from which our own scripts take them. The scripts impose the crystal's symmetry and the acoustic sum rule, and find the modes.", "caveats": ["The ground state's runs didn't search the filling of the open d or f shell, so a state of lower energy, perhaps with a gap, may have been missed."]}, "notes": ["VASP calculated the vibrations at Γ from displacements in optB86b-vdW, for the relaxed crystal, in its magnetic order and averaged over that order's domains."], "values": {"lowest_optical_vibration_at_Γ_in_cm⁻¹": 76, "highest_vibration_at_Γ_without_the_longitudinal_shift_in_cm⁻¹": 324}, "structure": {"cell": {"a": 5.381, "c": 10.627}, "sites": [["Cu", "4d", 0, 0.5, 0.25], ["Co", "2a", 0, 0, 0], ["Sn", "2b", 0, 0, 0.5], ["S", "8i", 0.2296, 0.2296, 0.1314]], "relaxed_in": "optB86b-vdW", "starting_structure": "a measured one from the Crystallography Open Database"}, "notes_on_the_results": {"notes": ["Optical vibrations at Γ in cm⁻¹, each with the element that has the largest share of its kinetic energy: 76 (×2, 46% Cu), 84 (89% Cu), 102 (×2, 50% Cu), 102 (51% Sn), 163 (66% Cu), 168 (×2, 47% Cu), 251 (100% S), 262 (×2, 73% S), 278 (100% S), 303 (89% S), 304 (×2, 83% S), 306 (66% S), 306 (100% S), 318 (×2, 75% S), 324 (76% S).", "Each element's frequency in cm⁻¹, if one of its atoms moved in every primitive cell, all in step, with the other atoms held, as a root mean square over sites and directions: Cu 140, Co 200, Sn 151 and S 270. The root mean square of all the frequencies at Γ, with the three acoustic ones as zero, is 222 cm⁻¹."]}, "run_times": {"this_calculation": ["VASP, optB86b-vdW forces in one displaced cell for Γ phonons, 26 runs (16 atoms, 288 k-points, spin-polarised): 31 to 73 min each on 16 vCPUs, summing to 19 h."]}}